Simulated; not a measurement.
{"formula": "Pb5O4(SO4)", "space_group": "P2_1/c", "property": "spin–orbit splittings at the band edges", "method": {"name": "r²SCAN with spin–orbit coupling", "program": "dft", "known_error": "In our tests on 11 semiconductors with no atom heavier than tellurium, r²SCAN's split-off energies were typically 5% under the measured ones (in Carrier and Wei, arXiv:cond-mat/0403409), while its gaps are usually too narrow, and its spin splittings have had only one test against measurement (Sakano et al., arXiv:1205.3005)."}, "notes": ["The bands, and so the gap, were made self-consistent with spin–orbit coupling, with no atom moved.", "The crystal has an inversion, which with time reversal keeps every level twofold, so no band's spins are split.", "Coordinates of k are in the reciprocal axes of the conventional cell.", "The remaining notes are on the crystal's structure and ground state.", "The gap in r²SCAN is typically 20 to 30% too narrow, by our tests.", "With spin–orbit coupling a gap in r²SCAN is usually too narrow, so it needn't be nearer the real one than the gap without."], "caution": "The crystal's structure or ground state is in some doubt; see the notes after the results.", "values": {"r²SCAN_gap_without_the_coupling_eV": 2.91, "r²SCAN_gap_with_the_coupling_eV": 2.78, "valence_top_at": "near k = (0.33, 0, −0.08)", "conduction_bottom_at": "Γ", "valence_spin_splitting_meV": 0, "valence_spin_splitting_coefficient_α_eV_Å": 0, "conduction_spin_splitting_meV": 0, "conduction_spin_splitting_coefficient_α_eV_Å": 0}, "structure": {"cell": {"a": 7.324, "b": 11.988, "c": 11.62, "beta": 91.23}, "sites": [["Pb", "4e", 0.1039, 0.2382, 0.3824], ["Pb", "4e", 0.1226, 0.5901, 0.8925], ["Pb", "4e", 0.1363, 0.5856, 0.3804], ["Pb", "4e", 0.3764, 0.7484, 0.6184], ["Pb", "4e", 0.3772, 0.0618, 0.6156], ["S", "4e", 0.3579, 0.0988, 0.1527], ["O", "4e", 0.1331, 0.7325, 0.4929], ["O", "4e", 0.1319, 0.0841, 0.4902], ["O", "4e", 0.1422, 0.668, 0.2107], ["O", "4e", 0.2025, 0.1757, 0.1259], ["O", "4e", 0.3244, -0.0104, 0.0993], ["O", "4e", 0.3741, 0.0863, 0.2808], ["O", "4e", 0.3904, 0.5946, 0.005], ["O", "4e", 0.4709, 0.6514, 0.3887]], "relaxed_in": "r²SCAN", "starting_structure": "a measured one from the Crystallography Open Database"}, "ground_state": {"method": "r²SCAN", "program": "dft", "energy_above_hull_meV_per_atom": 0, "magnetic_order": "none"}, "notes_on_the_results": {"notes": ["Without the coupling, neither edge is a threefold level that lies clear of the other bands, so no split-off energy is given.", "The remaining notes are on the crystal's structure and ground state.", "The ground state's band edges weren't searched for again with spin–orbit coupling, so its gap with that may be too wide."]}, "run_times": {"this_property": ["r²SCAN+SOC single point with band energies (56 atoms, 8 k-points, with a search for the band edges over many further k-points): 98 s on 16 vCPUs (Intel Xeon)."]}}